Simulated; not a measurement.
{"formula": "Ca2MnIr3", "space_group": "R-3m", "property": "altermagnetism and spin splitting", "method": {"name": "r²SCAN", "program": "our DFT code", "known_error": "Its classing of a given order agreed with a second analysis for all 137 antiferromagnets in our tests, so it is as sure as the calculated order and structure."}, "notes": ["The values leave out spin–orbit coupling.", "The remaining notes are on the crystal's structure and ground state.", "r²SCAN can give a metal moments that are too large, or that the real one lacks, and can choose the wrong order."], "caution": "The crystal's structure or ground state is in some doubt; see the notes after the results.", "values": {"is_altermagnet": false, "largest_spin_moment_within_a_sphere_μB": 3.61}, "structure": {"cell": {"a": 5.446, "c": 12.493}, "sites": [["Ca", "6c", 0, 0, 0.3769], ["Mn", "3a", 0, 0, 0], ["Ir", "9d", 0.5, 0, 0.5]], "relaxed_in": "r²SCAN", "starting_structure": "a calculated one from the Alexandria database"}, "ground_state": {"method": "r²SCAN", "program": "our DFT code", "energy_above_hull_meV_per_atom": 0, "magnetic_order": "antiferromagnetic"}, "repeats": [{"of": "an analysis of altermagnetism", "report": ["VASP calculated it again in r²SCAN, from its magnetic order and with no atom moved. The largest moment in an atom's sphere is 3.61 μB, where it was 3.61.", "Spin symmetry: it isn't an altermagnet, since a translation takes one spin's atoms to the other's, which makes the two spins' bands the same at every k-point. None of the orders that the ground state searched is one.", "VASP made no search of its own for magnetic orders."], "run_times": {"this_calculation": ["VASP, r²SCAN single point (12 atoms, 24 k-points, spin-polarised, light settings): 4.7 min on 4 vCPUs (AMD EPYC).", "VASP, r²SCAN single point (12 atoms, 224 k-points, spin-polarised): 27 min on 16 vCPUs (AMD EPYC).", "Together these used 7.6 vCPU-hours."]}}], "notes_on_the_results": {"notes": ["In the calculated order, spins are opposed in 2/3 of the Mn–Mn pairs at 5.22 Å and in 2/3 at 5.45 Å. The real crystal's pattern can be another.", "It isn't an altermagnet, since a translation takes one spin's atoms to the other's, which makes the two spins' bands the same at every k-point. None of the orders that were searched is one.", "The remaining notes are on the crystal's structure and ground state.", "In its magnetic order, a distortion strains the crystal by up to 0.3%, which is averaged out in the structure that is given."]}}